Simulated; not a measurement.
{"formula": "PrScO3", "space_group": "Pnma", "property": "orbital make-up of the electronic states", "method": {"name": "r²SCAN, with Löwdin's projections of the states", "program": "our DFT code", "known_error": "In our tests on 61 crystals, our DFT code and VASP agreed within 0.05 eV on a centre and 1 point on a share nine times in ten, but another choice of orbitals often changes a share by 10 to 60% of itself, and typically moves a centre by 0.1 eV, or by 0.3 for an early metal's d and 0.7 for a metal's p."}, "notes": ["Our DFT code projects the states on free atoms' orbitals, made orthogonal by Löwdin's method, and our own script averages over energy, so counts and shares are approximate.", "A shell's centre is the mean energy of the middle 80% of its filled states, over all its element's atoms, and its marks are the means around their 10% and 90% points. Its count includes its share of the bonds, so a formally empty shell has one too.", "What a shell has below the lowest energy that is counted, as in the 2s bands of N, O and F, is left out, so its count can be short.", "Energies are from the valence-band top, and states are counted down to −12 eV. A shell may have gaps between its marks, so its centre is a mean and needn't be a level. Weight in a distant band can pull a mark far out, and the centre too.", "The shares of the highest filled and the lowest empty state are means over any states that are degenerate with them. Those within 0.3 eV can differ, since a flatter band nearby can outweigh that state.", "The rest of the states lies in shells that aren't named, such as most elements' outer s, or in no orbital, as between the atoms. Most metals' empty p shells aren't projected on, so their neighbours' counts and shares take in part of that weight.", "The d shells of Pr and Sc are wide enough to take in part of the neighbours' states, so their weight in the filled states can be too high.", "The remaining notes are on the crystal's structure and ground state.", "Pr is calculated as trivalent, with its 4f electrons held in the core, so their moment and levels are left out. Its PAW file is pslibrary's, regenerated with an added f projector that was set by agreement with VASP.", "Pr's filled 4f level can really lie above the anions' bands, and narrow the gap greatly.", "The gap in r²SCAN is usually too narrow, unless a real 4f level lies inside it."], "values": {"filled_shells": {"Pr 5d": {"electrons_per_atom": 1.2, "centre_eV": -2.09, "lower_mark_eV": -3.1, "upper_mark_eV": -0.8}, "Sc 3d": {"electrons_per_atom": 1.2, "centre_eV": -2.12, "lower_mark_eV": -3.0, "upper_mark_eV": -0.9}, "O 2p": {"electrons_per_atom": 4.9, "centre_eV": -1.51, "lower_mark_eV": -2.8, "upper_mark_eV": -0.3}}, "shares_within_0.3_eV_of_the_valence_band_top_percent": {"O 2p": 94, "Pr 5d": 2, "Sc 3d": 1, "the rest": 3}, "shares_within_0.3_eV_of_the_conduction_band_bottom_percent": {"Sc 3d": 66, "Pr 5d": 26, "O 2p": 6, "the rest": 3}, "shares_of_the_highest_filled_state_percent": {"O 2p": 97, "Pr 5d": 1, "the rest": 2}, "shares_of_the_lowest_empty_state_percent": {"Sc 3d": 77, "Pr 5d": 19, "O 2p": 4, "the rest": 1}}, "structure": {"cell": {"a": 5.812, "b": 8.054, "c": 5.618}, "sites": [["Pr", "4c", 0.0536, 0.25, 0.4855], ["Sc", "4a", 0, 0, 0], ["O", "4c", 0.4638, 0.25, 0.603], ["O", "8d", 0.2023, 0.5548, 0.7017]], "relaxed_in": "r²SCAN", "starting_structure": "a measured one from the Crystallography Open Database"}, "ground_state": {"method": "r²SCAN", "program": "our DFT code", "energy_above_hull_meV_per_atom": 0, "magnetic_order_without_4f_moments": "none"}, "run_times": {"this_property": ["Our DFT code, r²SCAN single point with density of states (20 atoms, 75 k-points, 700-point k-mesh for the density of states): 31 s on 16 vCPUs (AMD EPYC)."]}}